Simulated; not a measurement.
{"formula": "LuBi(BO3)2", "space_group": "R-3", "property": "point defect", "of": {"defect": "F on O's site"}, "method": {"name": "r²SCAN supercell at one k-point, searched from several starting structures in PBEsol, corrected for its size, and set against HSE06's band edges", "program": "VASP 6.6.1, with our DFT code for the band edges and the permittivity, and pydefect 0.10.1 for the correction"}, "notes": ["Charges from +1 to −3 were calculated, in a supercell of 60 atoms whose images lie 9.5 Å apart. There, at one mean-value k-point, away from Γ, VASP relaxed 18 defect structures with PBEsol, and then, with r²SCAN, the best at each charge that the defect held. A relaxation stops, often at its first step in the second functional, once it is predicted to gain under 4 meV more in the first or 8 meV in the second, and that gain is counted. One that runs out of steps may have up to 50 meV left. The size correction (after Kumagai and Oba) uses a static permittivity of 17.0 to 19.6 by axis.", "The remaining notes are on the crystal's structure and ground state.", "With spin–orbit coupling a gap in r²SCAN is usually too narrow, so it needn't be nearer the real one than the gap without."], "caution": "Some of these results are doubtful; see the notes after them.", "values": {"host_band_gap_eV": 5.25, "stable_charges": [1], "further_charges_may_be_stable": true, "transition_levels": [], "formation_energy_with_fermi_level_at_valence_band_top_eV": {"+1": -1.12}, "formation_energy_with_fermi_level_in_mid_gap_eV": 1.51, "growth_for_these_energies": {"favours_the_defect": "most", "chemical_potentials_from_elements_at_0_K_eV": {"F": -3.63, "O": -2.21}, "in_equilibrium_with": ["the phases into which the crystal would decompose, in its place", "elemental Bi", "solid Bi₄O₃(BO₃)₂ from the Materials Project", "solid Bi₃B₅O₁₂ from the Materials Project", "solid BiOF from the Materials Project"]}}, "structure": {"cell": {"a": 5.025, "c": 16.617}, "sites": [["Lu", "3a", 0, 0, 0], ["Bi", "3b", 0, 0, 0.5], ["B", "6c", 0, 0, 0.2528], ["O", "18f", 0.0215, 0.2844, 0.7473]], "relaxed_in": "r²SCAN", "starting_structure": "a calculated one, made by putting other elements into a structure from the Materials Project or the Crystallography Open Database and relaxing it with the learned potential PET-OMat"}, "ground_state": {"method": "r²SCAN", "program": "our DFT code", "energy_above_hull_meV_per_atom": 11, "magnetic_order": "none"}, "notes_on_the_results": {"notes": ["Aligned by the mean electrostatic potential, HSE06's valence-band top lies 0.61 eV below r²SCAN's, and its conduction-band bottom 0.27 eV above r²SCAN's, whose gap is 4.37 eV with the supercell's settings. These values leave out spin–orbit coupling, which narrows the ground state's gap by 0.92 eV. Unless it is said below, a deep level stays put while those edges move, so its depth changes by that edge's shift.", "At a charge of +1, it has 1 B at 1.44 Å, where O had 1 B at 1.38 Å. At a charge of −1, it has 1 B at 1.44 Å, where O had 1 B at 1.38 Å, and lies 1.4 Å off the site, and 2 O atoms have moved 0.7 to 0.8 Å off their sites. At a charge of −3, it has 1 Lu at 2.14 Å, 1 B at 2.17 Å, 1 Bi at 2.40 Å and 3 O at 2.44 to 2.52 Å, where O had 1 B at 1.38 Å and 1 Lu at 2.22 Å (of which 1 B is now 3.04 Å away), and lies 2.1 Å off the site, and one Bi atom has moved 1.0 Å towards the defect's site.", "These energies put the crystal 11 meV per atom above its competing phases of other formulas, which is within the functional's error, so it is taken as level with them, which narrows the chemical potentials' range or fixes them.", "The following capture's numbers are only for information, and aren't settled, since the energy of one of its two charges isn't. At a charge of −1 the defect can capture a hole from the valence-band top, which frees 3.75 eV. The atoms then move, by 6.8 amu^½ Å in mass-weighted distance, and give 1.21 eV to phonons, so the emission peaks at 2.55 eV. Of that relaxation, 0.46 eV is the correction for the cell's size, mostly for the ions' polarisation beyond it. The motion and its forces are only those within the cell. By the forces that set off that motion, the phonons' mean energy is 54 meV, and so the Huang–Rhys factor is 22. That makes the band 0.60 eV wide at half its height in the cold, and 0.68 eV at 300 K. The two states' parabolas cross 1.3 eV up, which is the classical barrier to capture without light. Any error in HSE06's gap passes into these energies. This capture is at the level (0/−1), 3.75 eV above the valence-band top and 1.50 eV below the conduction-band bottom. That isn't among the levels above, since the state at a charge of 0 misses being stable by 0.09 eV where it comes nearest. In that state, with one unpaired electron and 80% of the atoms' spin on one Bi, it has 1 B at 1.42 Å, where O had 1 B at 1.38 Å, and lies 0.7 Å off the site.", "At a charge of −3 at least one starting structure didn't settle, or rearranged the whole cell, and is left out.", "At a charge of −1, but for the move of the conduction-band bottom to HSE06's, electrons are bound hardly more deeply than in the perfect crystal, if at all, and may lie on the host. So that charge isn't counted. At a charge of −3, but for the move of the conduction-band bottom to HSE06's, electrons are bound hardly more deeply than in the perfect crystal, if at all, and may lie on the host. So that charge isn't counted. Whether a charge more negative than +1 is stable isn't known, since that turns on an energy that this method can't give.", "These numbers aren't settled, and are only for information. With the Fermi level at the valence-band top, the formation energy came out at 2.81 eV at a charge of 0, 6.56 eV at −1, 11.09 eV at −2 and 15.07 eV at −3. Counted from the valence-band top, the runs put the level (+1/−1) at 3.84 eV and the level (−1/−3) at 4.26 eV.", "F₂ and O₂ are taken as no richer than at 1000 K and 1 bar, and all else is at 0 K. With the Fermi level less than 1.12 eV above the valence-band top its energy is below zero, so it would form until it had pushed the Fermi level back.", "At a charge of −3 it has moved so far that it is really an interstitial beside a vacancy. Only the nearest neighbours are listed, so longer bonds may be left out. In such a compound of Bi, HSE06's gap may be too wide as well as too narrow, and the levels' depths err with it. The edges' error also passes into the formation energies of charged states, and of those with a shallow or localised carrier.", "The remaining notes are on the crystal's structure and ground state.", "Without spin–orbit coupling, a wide gap in r²SCAN of an oxide of Bi is typically within about 10% of the measured edge of absorption."], "on_the_method": {"known_error": "Twenty donors' levels were 0.15 eV from measured ones on average, but the seven deeper than 0.1 eV were 0.4 off and the worst 1.4; formation energies were 0.5 eV off for Schottky and Frenkel pairs, nearly all in halides, and a like calculation of neutral oxygen vacancies was 0.8 eV off."}}, "run_times": {"this_property": ["Our DFT code, r²SCAN single point (10 atoms, 81 k-points): 4 s on 4 vCPUs (Intel Xeon).", "Our DFT code, HSE06 single point with band energies (10 atoms, 50 k-points, bands at 2 k-points): 34 s on 16 vCPUs (Intel Xeon).", "Our DFT code, r²SCAN single point with band energies (10 atoms, 196 k-points, bands at 4 k-points): 22 s on 4 vCPUs (Intel Xeon).", "Our DFT code, r²SCAN DFPT Γ-point phonons, permittivity and Born charges with their ground state (10 atoms, 81 k-points, further k-points of its own for the field's response): 17 s on 16 vCPUs (Intel Xeon).", "pydefect, finite-size charge corrections, 22 runs: 2 to 4 s each on 4 vCPUs, summing to 49 s.", "Its runs, timed or not, include those on the perfect crystal, and any on an element, but not those behind its hull of competing phases."]}}